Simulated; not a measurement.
{"formula": "C4H9NO3", "space_group": "P2_12_12_1", "property": "Bader charges", "method": {"name": "r²SCAN+rVV10, with Bader's analysis of the density", "program": "our DFT code", "known_error": "In our tests on over 100 crystals, our DFT code's and VASP's mean charges of an element differed by 0.01 e in the median, and by about 0.3 e at most, in perchlorates, where our DFT code's match a calculation with all the electrons."}, "notes": ["Sites are numbered by element in the order of the structure's list, and are given only where an element's atoms differ by 0.05 e or more.", "A Bader charge is not an oxidation state: in a salt it's usually smaller, and in an alloy it also counts how the atoms share the space.", "Our own script averages the atoms' charges, and gives any maximum of the density on a bond between two like atoms of a non-metal or metalloid to those atoms.", "The remaining notes are on the crystal's structure and ground state.", "In a crystal of molecules, the gap in r²SCAN+rVV10 was typically 35 to 45% narrower than by G₀W₀ in our tests."], "values": {"mean_charges_e": {"C": 0.64, "H": 0.27, "O": -1.25, "N": -1.19}, "charges_of_unlike_sites_e": {"C1": 1.75, "C2": 0.51, "C3": 0.31, "C4": 0.01, "H1": 0.52, "H2": 0.03, "H3": 0.04, "H4": 0.02, "H5": 0.04, "H6": 0.63, "H7": 0.52, "H8": 0.5, "H9": 0.09, "O1": -1.29, "O2": -1.28, "O3": -1.19}, "mean_basin_volumes_Å3": {"C": 6.8, "H": 4.6, "O": 17.4, "N": 13.1}}, "structure": {"cell": {"a": 5.376, "b": 9.114, "c": 11.298}, "sites": [["C", "4a", 0.1175, 0.1371, 0.2499], ["C", "4a", 0.1318, 0.5494, 0.4874], ["C", "4a", 0.1628, 0.6266, 0.2703], ["C", "4a", 0.2267, 0.6619, 0.3991], ["H", "4a", 0.0168, 0.2641, 0.7097], ["H", "4a", 0.0691, 0.0322, 0.0225], ["H", "4a", 0.0705, 0.3329, 0.9063], ["H", "4a", 0.1518, 0.7705, 0.421], ["H", "4a", 0.1649, 0.5898, 0.5771], ["H", "4a", 0.2181, 0.3641, 0.4034], ["H", "4a", 0.2252, 0.8386, 0.2043], ["H", "4a", 0.2297, 0.3003, 0.6048], ["H", "4a", 0.2277, 0.5169, 0.2478], ["O", "4a", 0.2018, 0.2632, 0.276], ["O", "4a", 0.2481, 0.026, 0.2342], ["O", "4a", 0.2615, 0.413, 0.478], ["N", "4a", 0.208, 0.2673, 0.6921]], "relaxed_in": "r²SCAN+rVV10", "starting_structure": "a measured one from the Crystallography Open Database"}, "ground_state": {"method": "r²SCAN+rVV10", "program": "our DFT code", "energy_above_hull_meV_per_atom": 117, "magnetic_order": "none"}, "notes_on_the_results": {"notes": ["The basins leave out 3% of the cell, where the density is under 0.001 electrons per bohr³."]}, "run_times": {"this_property": ["Our DFT code, r²SCAN+rVV10 single point with Bader charges (68 atoms, 72 k-points): 79 s on 16 vCPUs (Intel Xeon)."]}}